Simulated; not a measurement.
{"formula": "LaSi2", "space_group": "I4_1/amd", "property": "relaxed structure and ground state", "method": {"name": "BLYP", "program": "dft", "in_general": "The crystal is relaxed with density functional theory in a plane-wave PAW code, using BLYP, a GGA functional, with spin. DFT starts from a learned potential's guess (PET-MAD or PET-OMat) where that lies near the starting structure, and from the starting structure too where the guess goes far. A few collinear magnetic orders are tried wherever a moment survives, and the relaxation keeps the starting symmetry unless such an order lowers it. All this is at 0 K, for perfectly ordered crystals, without zero-point energy, spin–orbit coupling, a Hubbard U or long-range dispersion forces."}, "structure": {"origin_choice": 2, "cell": {"a": 4.498, "c": 13.822}, "sites": [["La", "4a", 0, 0.75, 0.125], ["Si", "8e", 0, 0.25, 0.2894]], "relaxed_in": "BLYP", "starting_structure": "a calculated one from the Materials Project", "before_relaxation": {"space_group": "I4_1/amd", "origin_choice": 2, "cell": {"a": 4.388, "c": 13.61}, "sites": [["La", "4a", 0, 0.75, 0.125], ["Si", "8e", 0, 0.25, 0.2892]]}}, "values": {"volume_Å3_per_atom": 23.3, "density_g_per_cm3": 4.63, "formation_energy_eV_per_atom": -0.498, "band_gap_eV": 0.0, "magnetic_order": "none"}, "notes_on_the_results": {"notes": ["Relaxed LaSi₂: space group I4_1/amd, 6 atoms in the primitive cell, 23.30 Å³ per atom, 4.63 g/cm³", "Neighbours: La has 12 Si (4 at 3.20 and 8 at 3.39 Å). Si has 3 Si (1 at 2.37 and 2 at 2.50 Å) and 6 La (2 at 3.20 and 4 at 3.39 Å).", "Formation energy: −0.498 eV per atom, from double hcp La (space group P6_3/mmc) and Si (space group Fd-3m).", "Magnetism: no moments. No lower state came from starting with parallel spins.", "Band gap (BLYP): none, so it is a metal. The density of states at the Fermi level, averaged over about 0.1 eV, is 0.48 per eV per atom."]}, "run_times": {"this_calculation": ["BLYP single point, 5 runs (6 atoms): from 4 s (64 k-points, spin-polarised) to 20 s (800 k-points) on 4 vCPUs, summing to 44 s.", "BLYP relaxation (6 atoms, 288 k-points, 6 steps): 7 s on 4 vCPUs (AMD EPYC).", "BLYP single point with band energies (6 atoms, 288 k-points, bands at 172 k-points): 6 s on 4 vCPUs (AMD EPYC).", "Together these used 3.8 vCPU-minutes."]}}